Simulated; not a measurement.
{"formula": "MgInGa6", "space_group": "Pmm2", "property": "relaxed structure and formation energy", "method": {"name": "r²SCAN", "program": "dft", "known_error": "On alloys and other crystals with few anions or none in our tests, it missed measured formation enthalpies by 0.05 eV per atom and volumes by 1.5% on average. Its competing phases and elements may have used any of our builds. Put on one zero, their energies agreed within 0.13 meV per atom in nine of ten, but about one magnetic run in fifty ended in another state."}, "notes": ["The hull is built from a list of measured and predicted phases of these elements, in the same method. Most of those were relaxed by a learned potential and then loosely by DFT, which in a few left the potential's cell as it was.", "The states at the Fermi level are averaged over about 0.1 eV.", "A label such as Ga1 counts that element's sites, in the structure's order.", "The formation energy is relative to hcp Mg, tetragonal In and α-Ga.", "Our list of phases has no other structure of this formula, so none was compared."], "caution": "Some of these results are doubtful; see the notes after them.", "structure": {"cell": {"a": 3.979, "b": 6.219, "c": 6.387}, "sites": [["Mg", "1a", 0, 0, 0], ["In", "1d", 0.5, 0.5, 0.1042], ["Ga", "1b", 0, 0.5, 0.7695], ["Ga", "1c", 0.5, 0, 0.3273], ["Ga", "2g", 0, 0.2843, 0.3979], ["Ga", "2h", 0.5, 0.2095, 0.7084]], "relaxed_in": "r²SCAN", "before_relaxation": {"source": "a calculated one from the Alexandria database", "space_group": "Pmm2", "cell": {"a": 5.125, "b": 6.018, "c": 5.215}, "sites": [["Mg", "1a", 0, 0, 0], ["In", "1d", 0.5, 0.5, 0.326], ["Ga", "1b", 0, 0.5, 0.9762], ["Ga", "1c", 0.5, 0, 0.3249], ["Ga", "2g", 0, 0.2443, 0.4992], ["Ga", "2h", 0.5, 0.2429, 0.8202]]}}, "values": {"formation_energy_eV_per_atom": 0.035, "energy_above_hull_meV_per_atom": 95, "cohesive_energy_eV_per_atom": 2.61, "band_gap_eV": 0.0, "states_at_fermi_level_per_eV_per_atom": 0.35, "unenhanced_sommerfeld_coefficient_mJ_per_K2_per_mol_of_atoms": 0.82, "density_g_per_cm3": 5.86, "volume_Å3_per_atom": 19.76, "magnetic_order": "none", "dimensions_of_bonding": 3, "is_polar": true, "nearest_neighbours_Å": {"Ga–Ga": 2.61, "Mg–Ga": 2.89, "In–Ga": 2.92}, "neighbours": {"Mg": "10 Ga at 2.89 to 3.44 Å", "In": "10 Ga at 2.92 to 3.42 Å", "Ga1": "6 Ga (4 at 2.72 and 2 at 2.73 Å), 2 In at 2.92 Å and 2 Mg at 3.44 Å", "Ga2": "6 Ga (4 at 2.70 and 2 at 2.76 Å), 2 Mg at 2.89 Å and 2 In at 3.42 Å", "Ga3": "6 Ga at 2.68 to 2.85 Å, 2 In at 3.05 Å and 1 Mg at 3.10 Å", "Ga4": "6 Ga at 2.61 to 2.85 Å, 2 Mg at 3.02 Å and 1 In at 3.11 Å"}, "shortest_distances_of_other_pairs_Å": {"Mg–In": 3.75, "Mg–Mg": 3.98, "In–In": 3.98}, "lowest_mixture_of_other_formulas": [{"formula": "Mg2Ga5", "space_group": "I4/mmm", "share_of_atoms": 0.438, "formation_energy_eV_per_atom": -0.137, "structure_is_from": "the Materials Project"}, {"formula": "Ga", "share_of_atoms": 0.438}, {"formula": "In", "share_of_atoms": 0.125}], "energy_above_that_mixture_meV_per_atom": 95}, "notes_on_the_results": {"notes": ["DFT reaches this structure both by itself and after a learned potential has taken the relaxation's first steps. No distortion of lower symmetry was looked for, except any that an order of spins or orbitals brings, so the crystal may be unstable against one.", "The crystal's relaxation moved far from the starting structure.", "No moments survive from a start with parallel spins."]}, "run_times": {"relaxation_and_ground_state": ["The learned potential PET-MAD, first guess at the structure, which DFT may not use (8 atoms): 14 s on 4 vCPUs (AMD EPYC).", "r²SCAN single point, 5 runs (8 atoms): from 12 s (192 k-points, light settings) to 29 s (540 k-points) on 4 vCPUs (Intel Xeon), summing to 1.7 min.", "r²SCAN relaxation, 4 runs (8 atoms): from 8 s (240 k-points, 7 steps) to 35 s (250 k-points, 17 steps) on 16 vCPUs, summing to 66 s.", "r²SCAN relaxation (8 atoms, 96 k-points, 7 steps): 19 s on 4 vCPUs (Intel Xeon).", "r²SCAN single point with band energies (8 atoms, 300 k-points, bands at 256 k-points): 7 s on 16 vCPUs (AMD EPYC).", "Together these used 28 vCPU-minutes."]}}